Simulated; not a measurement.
{"formula": "K2CdPb", "space_group": "Cmcm", "property": "effective masses", "method": {"name": "r²SCAN without spin–orbit coupling or phonons, as the bare bands' conductivity masses, averaged over each edge's carriers at 300 K", "program": "Our DFT code and BoltzTraP2 26.3.1"}, "notes": ["A carrier's mass is the harmonic mean over directions.", "The distance to the next band is the least at one k-point, among the states within 0.1 eV of the edge.", "Spin–orbit coupling on its heavy atoms can change the masses markedly.", "Coordinates of k are in the reciprocal axes of the conventional cell.", "The remaining notes are on the crystal's structure and ground state.", "A measured crystal that otherwise matches it is reported with a distortion to a lower symmetry, which the calculated one lacks.", "The crystal's relaxation began in space group Ama2 with 8 atoms in the primitive cell, and ended within 0.03 Å of the higher symmetry of space group Cmcm.", "The ground state's two gaps alone don't show whether spin–orbit coupling has inverted the bands.", "Without spin–orbit coupling, the gap in r²SCAN of a compound of Pb, Bi or Po can be far wider than the real one, as it is in PbTe and Bi₂Te₃."], "caution": "Some of these results are doubtful; see the notes after them.", "values": {"electron_mass_mₑ": 0.49, "electron_masses_by_direction_mₑ": {"along c": 0.25, "along a": 0.66, "along b": 1.8}, "electron_density_of_states_mass_mₑ": 0.75, "effective_density_of_conduction_states_at_300_K_per_cm3": 1.6e+19, "conduction_bottom_at": "Γ", "distance_to_the_next_conduction_band_eV": 0.33, "hole_mass_mₑ": 0.66, "hole_masses_by_direction_mₑ": {"along a": 0.35, "along c": 0.81, "along b": 2.3}, "hole_density_of_states_mass_mₑ": 0.78, "effective_density_of_valence_states_at_300_K_per_cm3": 1.7e+19, "valence_top_at": "zone-boundary point k = (1, 0, 0)", "distance_to_the_next_valence_band_eV": 0.4}, "structure": {"cell": {"a": 11.027, "b": 8.646, "c": 6.504}, "sites": [["K", "8g", 0.1736, 0.354, 0.25], ["Cd", "4a", 0, 0, 0], ["Pb", "4c", 0, 0.7285, 0.25]], "relaxed_in": "r²SCAN", "starting_structure": "a measured one from the Crystallography Open Database"}, "ground_state": {"method": "r²SCAN", "program": "our DFT code", "energy_above_hull_meV_per_atom": 0, "magnetic_order": "none"}, "repeats": [{"of": "a calculation of effective masses", "report": ["Carrier masses, on the structure that our DFT code relaxed, by BoltzTraP2 on VASP's bands in r²SCAN without spin–orbit coupling, whose gap is 0.12 eV. They are averaged over the carriers in all of a band edge's valleys at 300 K, with one relaxation time. Below, k is in the reciprocal axes of the conventional cell.", "Electrons, whose edge lies at Γ: 0.25 mₑ along c, 0.66 along a and 1.86 along b, with a harmonic mean of 0.49. Their density-of-states mass, with all bands and valleys, is 0.75 mₑ. At the edge's own wavevector, the next band lies 0.35 eV higher. Among the states within 0.1 eV of the edge, that vertical distance falls to about 0.33 eV.", "Holes, whose edge lies at the zone-boundary point k = (1, 0, 0): 0.34 mₑ along a, 0.81 along c and 2.27 along b, with a harmonic mean of 0.65. Their density-of-states mass, with all bands and valleys, is 0.78 mₑ. At the edge's own wavevector, the next band lies 0.50 eV lower. Among the states within 0.1 eV of the edge, that vertical distance falls to about 0.40 eV.", "Each run chooses its own uniform k-mesh, which here has 180 points, so part of any difference from another run may be the mesh's."], "run_times": {"this_calculation": ["BoltzTraP2, band interpolation and Boltzmann transport (8 atoms, 4 bands, 730 irreducible k-points): 15 s on 4 vCPUs (AMD EPYC)."]}}], "notes_on_the_results": {"notes": ["Spin–orbit coupling may invert these bands, which would make these masses false.", "The gap of these bands, 0.12 eV, is well under HSE06's with spin–orbit coupling, 0.36, so a light band's mass is probably too light."], "on_the_method": {"known_error": "These bands' gap is far from HSE06's, which our tests don't cover, and a light band's mass can then be off by a factor of two or more."}}, "run_times": {"this_property": ["Our DFT code, r²SCAN single point with band energies, 2 runs (8 atoms, 105 k-points): 8 s (bands at 39 k-points) and 10 s (bands at 1 k-point) on 4 vCPUs (AMD EPYC).", "Our DFT code, r²SCAN single point with band energies, 5 runs (8 atoms, 105 k-points): from 8 s (bands at 320 k-points) to 16 s (bands at 226 k-points) on 16 vCPUs (AMD EPYC), summing to 64 s.", "BoltzTraP2, band interpolation and Boltzmann transport (8 atoms, 4 bands, 730 irreducible k-points): 12 s on 4 vCPUs (AMD EPYC).", "Together these used 19 vCPU-minutes."]}}